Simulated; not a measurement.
{"formula": "Ir2S3", "space_group": "Pbcn", "property": "relaxed structure and ground state", "method": {"name": "PBE0", "program": "dft", "in_general": "The crystal is relaxed with density functional theory in a plane-wave PAW code, using PBE0, a hybrid functional with a quarter of exact exchange, with spin. DFT starts from a learned potential's guess (PET-MAD or PET-OMat) where that lies near the starting structure, and from the starting structure too where the guess goes far. A few collinear magnetic orders are tried wherever a moment survives, and the relaxation keeps the starting symmetry unless such an order lowers it. All this is at 0 K, for perfectly ordered crystals, without zero-point energy, spin–orbit coupling, a Hubbard U or long-range dispersion forces. Here r²SCAN relaxes each crystal first and searches its magnetic orders. PBE0 then relaxes it again on a coarser k-mesh, and its energy is corrected to the usual mesh by the change that r²SCAN shows between the two. In HSE06, where we tested it, that leaves an error of about 2 meV per atom in an insulator, and up to 20 in a metal. Where both functionals give a crystal no moments and a gap of over 0.15 eV, and r²SCAN shows that the coarser mesh displaces its structure, that is corrected in the same way.", "caveats": ["Here k is in the reciprocal axes of the conventional cell. PBE0 is meant for wide gaps. In our tests, those that it put under 5 eV were 0.5 eV too wide on average, though ZnO's and AgCl's were a little too narrow."]}, "structure": {"cell": {"a": 8.451, "b": 6.001, "c": 6.144}, "sites": [["Ir", "8d", 0.1073, 0.2495, 0.0304], ["S", "4c", 0, 0.5441, 0.25], ["S", "8d", 0.1496, 0.1092, 0.3902]], "relaxed_in": "PBE0", "starting_structure": "a calculated one from the Materials Project", "before_relaxation": {"space_group": "Pbcn", "cell": {"a": 8.514, "b": 6.04, "c": 6.175}, "sites": [["Ir", "8d", 0.108, 0.2492, 0.0296], ["S", "4c", 0, 0.5447, 0.25], ["S", "8d", 0.1501, 0.1094, 0.3911]]}}, "values": {"volume_Å3_per_atom": 15.58, "density_g_per_cm3": 10.25, "formation_energy_eV_per_atom": -0.603, "band_gap_eV": 2.51, "least_direct_gap_eV": 2.53, "magnetic_order": "none"}, "notes_on_the_results": {"notes": ["Relaxed Ir₂S₃: space group Pbcn, 20 atoms in the primitive cell, 15.58 Å³ per atom, 10.25 g/cm³", "Neighbours: Ir has 6 S at 2.31 to 2.40 Å [IrS₆ octahedron, angles 78 to 109°]. S1 has 4 Ir (2 at 2.31 and 2 at 2.40 Å). S2 has 4 Ir (1 at 2.35, 2 at 2.38 and 1 at 2.39 Å). The shortest Ir–Ir distance is 3.25 Å.", "Formation energy: −0.603 eV per atom, from fcc Ir (space group Fm-3m) and orthorhombic S₈ (space group Fddd).", "Magnetism: no moments.", "r²SCAN had relaxed the crystal to 15.80 Å³ per atom.", "Band gap (PBE0): 2.51 eV, indirect, from Γ to a point near k = (0.43, 0.5, 0.35). The least direct gap is 2.53 eV, at Γ. On this structure r²SCAN's gap is 1.18 eV, and its least direct gap is 1.24 eV. Here k is in the reciprocal axes of the conventional cell. PBE0 is meant for wide gaps. In our tests, those that it put under 5 eV were 0.5 eV too wide on average, though ZnO's and AgCl's were a little too narrow."]}, "run_times": {"this_calculation": ["r²SCAN single point, 3 runs (20 atoms): from 6 s (3×3×3 k-mesh) to 11 s (108 k-points) on 4 vCPUs (AMD EPYC), summing to 27 s.", "r²SCAN single point (20 atoms, 192 k-points): 8 s on 16 vCPUs (AMD EPYC).", "r²SCAN relaxation (20 atoms, 36 k-points, 6 steps): 6 s on 16 vCPUs (AMD EPYC).", "PBE0 relaxation (20 atoms, 3×3×3 k-mesh, 5 steps): 61 s on 16 vCPUs (AMD EPYC).", "r²SCAN single point with band energies (20 atoms, 36 k-points, bands at 73 k-points): 12 s on 16 vCPUs (AMD EPYC).", "r²SCAN single point with band energies, 2 runs (20 atoms, 36 k-points): 17 s (bands at 28 k-points) and 18 s (bands at 27 k-points) on 4 vCPUs (AMD EPYC).", "PBE0 single point with band energies (20 atoms, 64 k-points, bands at 3 k-points): 2.3 min on 16 vCPUs (Intel Xeon).", "Together these used 64 vCPU-minutes."]}}